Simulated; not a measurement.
{"formula": "La8In2Al", "space_group": "C2/m", "property": "plasma frequency and Fermi velocity", "method": {"name": "r²SCAN", "program": "The DFT code and BoltzTraP2 26.3.1", "known_error": "In our tests on 28 metals, its plasma frequencies missed the measured ones by 13% in the median and were mostly too high, most of all in the magnets Fe and FeSn, at 1.7 and 2.6 times the measured."}, "notes": ["BoltzTraP2 interpolated the bands from 1214 irreducible k-points. The sums over the Fermi surface are at 300 K, without spin–orbit coupling. The plasma frequency is Drude's, unscreened. All electrons are taken to have one mean free path λ, which isn't calculated. Correlations that make electrons heavier are left out.", "These are the figures of the magnetic order that is given, and can change much with that order."], "caution": "The crystal's structure or ground state is in some doubt; see the notes after the results.", "values": {"plasma_frequency_eV": 2.06, "rms_fermi_velocity_1e5_m_per_s": 2.35, "resistivity_times_mean_free_path_1e-16_ohm_m2": 29.4, "lowest_plasma_frequency_eV": 1.9, "highest_plasma_frequency_eV": 2.32, "resistivity_times_mean_free_path_along_best_axis_1e-16_ohm_m2": 24.6, "resistivity_times_mean_free_path_along_worst_axis_1e-16_ohm_m2": 32.7, "spin_polarisation_of_current_percent": 1}, "structure": {"cell": {"a": 19.19, "b": 5.446, "c": 7.495, "beta": 111.47}, "sites": [["La", "4i", 0.0918, 0, 0.4498], ["La", "4i", 0.1546, 0, 0.9401], ["La", "4i", 0.2975, 0, 0.7179], ["La", "4i", 0.4972, 0, 0.2422], ["In", "4i", 0.3238, 0, 0.2962], ["Al", "2a", 0, 0, 0]], "relaxed_in": "r²SCAN", "starting_structure": "a calculated one from the Alexandria database"}, "ground_state": {"method": "r²SCAN", "program": "dft", "energy_above_hull_meV_per_atom": 44, "magnetic_order": "ferromagnetic", "kind_of_order_is_decided_in_this_method": false}, "notes_on_the_results": {"notes": ["The plasma frequency is 2.32 eV at 21° from c, 1.92 along b and 1.90 at 20° from [101], with a root mean square of 2.06.", "The resistivity times λ is 24.6 × 10⁻¹⁶ Ω m² at 21° from c, 32.6 along b and 32.7 at 19° from [101], with a harmonic mean of 29.4.", "The mean plasma frequency is 1.46 eV for the majority spin and 1.45 eV for the minority spin, which add in squares. In these sums the two spins have 0.53 and 0.45 states per eV and atom, with root-mean-square velocities of 2.27 and 2.43 × 10⁵ m/s. With one relaxation time, the current's spin polarisation is 1%, in favour of the majority spin.", "The remaining notes are on the crystal's structure and ground state.", "The magnetic order is undecided, since the lowest states are too close to rank with confidence. DFT often gives a metal weak moments that the real one lacks, so this one's may not be real."]}, "run_times": {"this_property": ["r²SCAN single point with band energies, 8 runs (11 atoms, 243 k-points, spin-polarised): from 64 s (bands at 70 k-points) to 2.0 min (bands at 607 k-points) on 16 vCPUs (AMD EPYC), summing to 13 min.", "BoltzTraP2, band interpolation and Boltzmann transport, 4 runs (11 atoms, 18 bands): from 4 s (70 irreducible k-points) to 10 s (1,214 irreducible k-points) on 4 vCPUs (AMD EPYC), summing to 24 s.", "Together these used 3.4 vCPU-hours."]}}